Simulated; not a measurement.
{"formula": "P2Se", "space_group": "P2_1/m", "property": "band gap", "method": {"name": "HSE06, without phonons or spin–orbit coupling, but for the values that name the coupling", "program": "dft", "known_error": "In our tests on 27 semiconductors to which it gave under 1 eV, HSE06 missed the measured gap by 0.2 eV on average."}, "notes": ["HSE06's band edges were sought on its k-mesh, at points where the ground state's bands lie at or near their edges, and where its own levels pointed to a narrower gap. So a place that symmetry doesn't fix is usually taken from those bands, and is only rough.", "Coordinates of k are in the reciprocal axes of the conventional cell."], "caution": "The crystal's structure or ground state is in some doubt; see the notes after the results.", "values": {"band_gap_eV": 0.64, "gap_type": "indirect", "valence_top_at": "zone-boundary point k = (0.5, 0, −0.5)", "conduction_bottom_at": "near k = (0.43, 0.1, 0.19)", "least_direct_gap_eV": 0.87, "least_direct_gap_at": "zone-boundary point k = (0.5, 0, −0.5)", "band_gap_with_spin_orbit_eV": 0.64}, "structure": {"cell": {"a": 5.281, "b": 3.391, "c": 7.474, "beta": 107.5}, "sites": [["P", "2e", -0.1186, 0.25, 0.367], ["P", "2e", 0.4683, 0.25, 0.3952], ["Se", "2e", 0.189, 0.25, 0.8541]], "relaxed_in": "r²SCAN+rVV10", "starting_structure": "a calculated one from the Alexandria database"}, "ground_state": {"method": "r²SCAN+rVV10", "program": "dft", "energy_above_hull_meV_per_atom": 38, "band_gap_eV": 0.31, "magnetic_order": "none"}, "notes_on_the_results": {"notes": ["Spin–orbit coupling doesn't change the gap in r²SCAN on this structure, and so is taken not to change HSE06's.", "The remaining notes are on the crystal's structure and ground state.", "The crystal's relaxation moved far from the starting structure."]}, "run_times": {"this_property": ["HSE06 single point with band energies (6 atoms, 120 k-points, bands at 6 k-points): 14 s on 16 vCPUs (AMD EPYC).", "r²SCAN single point, 2 runs (6 atoms): 6 s (80 k-points) and 12 s (288 k-points) on 4 vCPUs (AMD EPYC).", "r²SCAN single point with band energies (6 atoms, 180 k-points, bands at 272 k-points): 6 s on 16 vCPUs (AMD EPYC).", "r²SCAN single point with band energies (6 atoms, 180 k-points, bands at 43 k-points): 10 s on 4 vCPUs (AMD EPYC).", "r²SCAN+SOC single point with band energies (6 atoms, 120 k-points, with a search for the band edges over many further k-points): 10 s on 16 vCPUs (AMD EPYC).", "Together these used 9.9 vCPU-minutes.", "Of these, the runs added for a study of the band edges with spin–orbit coupling (methods run: r²SCAN, r²SCAN+SOC) used 6.1 vCPU-minutes.", "A calculation may also rest on runs that weren't added for it."]}}